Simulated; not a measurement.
{"series": "Wet etching by H₂SO₄, with 3 further water molecules: Si–OSiH₃, with F or OSiH₃ on the centre", "what_changes": "the number of OSiH₃ groups on the centre", "about": "These values are gathered from the members' own records, and the series may have further members that aren't given here. A pair of members is compared in the methods that have both. The methods disagree on it if two put it in opposite orders, each by more than any stated margin, and it's otherwise too close to tell if one is within that margin. Signs are counted likewise. A percentage is null where the mean size is within the margin. Agreement between methods doesn't show that they're right.", "quantities": [{"quantity": "the free-energy barrier at 25 °C, in kJ/mol, as the largest rise from the separate reactants, their complex or an intermediate", "methods_and_checks": ["Each cluster is a free molecule, whose name gives the bond that breaks after a dash, or as atoms 1 and 2 of its SMILES, and one step's rate isn't a film's etch rate. The functionals' values are def2-TZVPD single points by PySCF 2.15.1, in SMD water unless another continuum is named, on B3LYP-D4's structures, which a learned potential proposed, and with B3LYP-D4's vibrations. Any CCSD(T) is Psi4 1.11's DLPNO, with MP2's correction to the basis limit and ωB97M-V's solvation. The separate reactants are the cluster alone, and the etchant with its waters, each at 1 mol/L but for water, which is pure. Every method's barrier is along the path whose top is the lowest found by ωB97M-V, though it may start from a minimum beside that path, and every method's highest free energy is on that same path, which needn't be the lowest by the other methods. These calculations missed their check against measurements. ωB97M-V's barriers are 13 kJ/mol (17%) off on average for molecules in water, and order 49 of 53 clearly different pairs rightly, but its differences are about as far off as the measured ones are large. Against films' etch rates it's 27 kJ/mol (30%) off for Si, Ge and their compounds, and 44 (54%) too low for metals' oxides. It orders only 24 of 35 clear pairs of films rightly, and wrongly makes nitride faster than silica in dilute HF, and Ge slower than Si in H₂O₂.", "The etchant's parts start together, and the cost of bringing them together from a dilute bath is left out."], "members": [{"member": "SiF₃–OSiH₃", "note": "Associative. Its zero leaves out the coming together of HSO₄⁻ and H₃O⁺ from a dilute bath, whose free energy is +21 kJ/mol by ωB97M-V at 1 mol/L, from three waters round each.", "ωB97M-V": 65.6, "PBE0-D3(BJ)": 68.4, "r²SCAN-D4": 62.9, "LC-ωPBE-D3(BJ)": 69.8, "ωB97M-V in C-PCM": 67.0}, {"member": "Si(OSiH₃)F₂–OSiH₃", "note": "Associative. Its zero leaves out the coming together of HSO₄⁻ and H₃O⁺ from a dilute bath, whose free energy is +21 kJ/mol by ωB97M-V at 1 mol/L, from three waters round each.", "ωB97M-V": 70.5, "PBE0-D3(BJ)": 73.5, "r²SCAN-D4": 69.0, "LC-ωPBE-D3(BJ)": 70.7, "ωB97M-V in C-PCM": 72.9}, {"member": "Si(OSiH₃)₂F–OSiH₃", "note": "Associative. Its zero leaves out the coming together of HSO₄⁻ and H₃O⁺ from a dilute bath, whose free energy is +21 kJ/mol by ωB97M-V at 1 mol/L, from three waters round each.", "ωB97M-V": 73.2, "PBE0-D3(BJ)": 78.2, "r²SCAN-D4": 75.7, "LC-ωPBE-D3(BJ)": 73.1, "ωB97M-V in C-PCM": 69.2}], "agreement": {"margin": 4.0, "all methods": {"on_each_member's_sign": {"agree": 3, "disagree": 0}, "on_each_pair's_order": {"agree": 0, "disagree": 0, "too_close_to_tell": 3}}, "PBE0-D3(BJ) against ωB97M-V": {"on_each_member's_sign": {"agree": 3, "disagree": 0}, "on_each_pair's_order": {"agree": 2, "disagree": 0, "too_close_to_tell": 1}, "mean_difference": 3.6, "mean_absolute_difference_as_percent_of_the_mean_size": 5.2, "mean_absolute_difference_in_changes_between_members_as_percent_of_their_mean_size": 28.9}, "r²SCAN-D4 against ωB97M-V": {"on_each_member's_sign": {"agree": 3, "disagree": 0}, "on_each_pair's_order": {"agree": 2, "disagree": 0, "too_close_to_tell": 1}, "mean_difference": -0.567, "mean_absolute_difference_as_percent_of_the_mean_size": 3.2, "mean_absolute_difference_in_changes_between_members_as_percent_of_their_mean_size": 68.4}, "LC-ωPBE-D3(BJ) against ωB97M-V": {"on_each_member's_sign": {"agree": 3, "disagree": 0}, "on_each_pair's_order": {"agree": 0, "disagree": 0, "too_close_to_tell": 3}, "mean_difference": 1.43, "mean_absolute_difference_as_percent_of_the_mean_size": 2.2, "mean_absolute_difference_in_changes_between_members_as_percent_of_their_mean_size": 56.6}, "ωB97M-V in C-PCM against ωB97M-V": {"on_each_member's_sign": {"agree": 3, "disagree": 0}, "on_each_pair's_order": {"agree": 1, "disagree": 0, "too_close_to_tell": 2}, "mean_difference": -0.0667, "mean_absolute_difference_as_percent_of_the_mean_size": 3.7, "mean_absolute_difference_in_changes_between_members_as_percent_of_their_mean_size": 84.2}}}, {"quantity": "the path's highest free energy above the separate reactants at 25 °C, in kJ/mol", "methods_and_checks": ["Each cluster is a free molecule, whose name gives the bond that breaks after a dash, or as atoms 1 and 2 of its SMILES, and one step's rate isn't a film's etch rate. The functionals' values are def2-TZVPD single points by PySCF 2.15.1, in SMD water unless another continuum is named, on B3LYP-D4's structures, which a learned potential proposed, and with B3LYP-D4's vibrations. Any CCSD(T) is Psi4 1.11's DLPNO, with MP2's correction to the basis limit and ωB97M-V's solvation. The separate reactants are the cluster alone, and the etchant with its waters, each at 1 mol/L but for water, which is pure. Every method's barrier is along the path whose top is the lowest found by ωB97M-V, though it may start from a minimum beside that path, and every method's highest free energy is on that same path, which needn't be the lowest by the other methods. These calculations missed their check against measurements. ωB97M-V's barriers are 13 kJ/mol (17%) off on average for molecules in water, and order 49 of 53 clearly different pairs rightly, but its differences are about as far off as the measured ones are large. Against films' etch rates it's 27 kJ/mol (30%) off for Si, Ge and their compounds, and 44 (54%) too low for metals' oxides. It orders only 24 of 35 clear pairs of films rightly, and wrongly makes nitride faster than silica in dilute HF, and Ge slower than Si in H₂O₂.", "The etchant's parts start together, and the cost of bringing them together from a dilute bath is left out."], "members": [{"member": "SiF₃–OSiH₃", "ωB97M-V": 65.6, "PBE0-D3(BJ)": 68.4, "r²SCAN-D4": 62.9, "LC-ωPBE-D3(BJ)": 69.8, "ωB97M-V in C-PCM": 67.0}, {"member": "Si(OSiH₃)F₂–OSiH₃", "ωB97M-V": 70.5, "PBE0-D3(BJ)": 73.5, "r²SCAN-D4": 69.0, "LC-ωPBE-D3(BJ)": 70.7, "ωB97M-V in C-PCM": 72.9}, {"member": "Si(OSiH₃)₂F–OSiH₃", "ωB97M-V": 73.2, "PBE0-D3(BJ)": 78.2, "r²SCAN-D4": 75.7, "LC-ωPBE-D3(BJ)": 73.1, "ωB97M-V in C-PCM": 69.2}], "agreement": {"margin": 4.0, "all methods": {"on_each_member's_sign": {"agree": 3, "disagree": 0}, "on_each_pair's_order": {"agree": 0, "disagree": 0, "too_close_to_tell": 3}}, "PBE0-D3(BJ) against ωB97M-V": {"on_each_member's_sign": {"agree": 3, "disagree": 0}, "on_each_pair's_order": {"agree": 2, "disagree": 0, "too_close_to_tell": 1}, "mean_difference": 3.6, "mean_absolute_difference_as_percent_of_the_mean_size": 5.2, "mean_absolute_difference_in_changes_between_members_as_percent_of_their_mean_size": 28.9}, "r²SCAN-D4 against ωB97M-V": {"on_each_member's_sign": {"agree": 3, "disagree": 0}, "on_each_pair's_order": {"agree": 2, "disagree": 0, "too_close_to_tell": 1}, "mean_difference": -0.567, "mean_absolute_difference_as_percent_of_the_mean_size": 3.2, "mean_absolute_difference_in_changes_between_members_as_percent_of_their_mean_size": 68.4}, "LC-ωPBE-D3(BJ) against ωB97M-V": {"on_each_member's_sign": {"agree": 3, "disagree": 0}, "on_each_pair's_order": {"agree": 0, "disagree": 0, "too_close_to_tell": 3}, "mean_difference": 1.43, "mean_absolute_difference_as_percent_of_the_mean_size": 2.2, "mean_absolute_difference_in_changes_between_members_as_percent_of_their_mean_size": 56.6}, "ωB97M-V in C-PCM against ωB97M-V": {"on_each_member's_sign": {"agree": 3, "disagree": 0}, "on_each_pair's_order": {"agree": 1, "disagree": 0, "too_close_to_tell": 2}, "mean_difference": -0.0667, "mean_absolute_difference_as_percent_of_the_mean_size": 3.7, "mean_absolute_difference_in_changes_between_members_as_percent_of_their_mean_size": 84.2}}}, {"quantity": "the free energy of the whole reaction with the neutral reagent, between separate molecules with no explicit water at 25 °C, in kJ/mol", "methods_and_checks": ["Each cluster is a free molecule, whose name gives the bond that breaks after a dash, or as atoms 1 and 2 of its SMILES, and one step's rate isn't a film's etch rate. The functionals' values are def2-TZVPD single points by PySCF 2.15.1, in SMD water unless another continuum is named, on B3LYP-D4's structures, which a learned potential proposed, and with B3LYP-D4's vibrations. Any CCSD(T) is Psi4 1.11's DLPNO, with MP2's correction to the basis limit and ωB97M-V's solvation. The separate reactants are the cluster alone, and the etchant with its waters, each at 1 mol/L but for water, which is pure.", "Against eight measured equilibria, ωB97M-V's net reactions are 28 kJ/mol (109%) too favourable for the four in which HF replaces a borate's OH, and 6 (47%) off on average for the rest."], "members": [{"member": "SiF₃–OSiH₃", "ωB97M-V": 51.1, "PBE0-D3(BJ)": 51.5, "r²SCAN-D4": 49.2, "LC-ωPBE-D3(BJ)": 52.9, "CCSD(T)": 52.2, "ωB97M-V in C-PCM": 50.3}, {"member": "Si(OSiH₃)F₂–OSiH₃", "ωB97M-V": 41.7, "PBE0-D3(BJ)": 42.8, "r²SCAN-D4": 41.6, "LC-ωPBE-D3(BJ)": 42.6, "CCSD(T)": 42.8, "ωB97M-V in C-PCM": 41.4}, {"member": "Si(OSiH₃)₂F–OSiH₃", "ωB97M-V": 31.8, "PBE0-D3(BJ)": 33.0, "r²SCAN-D4": 33.0, "LC-ωPBE-D3(BJ)": 31.7, "CCSD(T)": 32.9, "ωB97M-V in C-PCM": 31.7}], "agreement": {"margin": 4.0, "all methods": {"on_each_member's_sign": {"agree": 3, "disagree": 0}, "on_each_pair's_order": {"agree": 3, "disagree": 0}}, "PBE0-D3(BJ) against ωB97M-V": {"on_each_member's_sign": {"agree": 3, "disagree": 0}, "on_each_pair's_order": {"agree": 3, "disagree": 0}, "mean_difference": 0.9, "mean_absolute_difference_as_percent_of_the_mean_size": 2.2, "mean_absolute_difference_in_changes_between_members_as_percent_of_their_mean_size": 4.1}, "r²SCAN-D4 against ωB97M-V": {"on_each_member's_sign": {"agree": 3, "disagree": 0}, "on_each_pair's_order": {"agree": 3, "disagree": 0}, "mean_difference": -0.267, "mean_absolute_difference_as_percent_of_the_mean_size": 2.6, "mean_absolute_difference_in_changes_between_members_as_percent_of_their_mean_size": 16.1}, "LC-ωPBE-D3(BJ) against ωB97M-V": {"on_each_member's_sign": {"agree": 3, "disagree": 0}, "on_each_pair's_order": {"agree": 3, "disagree": 0}, "mean_difference": 0.867, "mean_absolute_difference_as_percent_of_the_mean_size": 2.2, "mean_absolute_difference_in_changes_between_members_as_percent_of_their_mean_size": 9.8}, "CCSD(T) against ωB97M-V": {"on_each_member's_sign": {"agree": 3, "disagree": 0}, "on_each_pair's_order": {"agree": 3, "disagree": 0}, "mean_difference": 1.1, "mean_absolute_difference_as_percent_of_the_mean_size": 2.6, "mean_absolute_difference_in_changes_between_members_as_percent_of_their_mean_size": 0.0}, "ωB97M-V in C-PCM against ωB97M-V": {"on_each_member's_sign": {"agree": 3, "disagree": 0}, "on_each_pair's_order": {"agree": 3, "disagree": 0}, "mean_difference": -0.4, "mean_absolute_difference_as_percent_of_the_mean_size": 1.0, "mean_absolute_difference_in_changes_between_members_as_percent_of_their_mean_size": 3.6}}}]}